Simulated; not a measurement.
{"formula": "K2GeS6O21", "space_group": "P-3", "property": "effective masses", "method": {"name": "r²SCAN without spin–orbit coupling or phonons, as the bare bands' conductivity masses, averaged over each edge's carriers at 300 K", "program": "The DFT code and BoltzTraP2 26.3.1", "known_error": "We have no test on bands as narrow as its holes', whose masses depend strongly on the functional, and whose real carriers often hop as small polarons, while in our tests the electrons' masses of 12 semiconductors were 8% off HSE06's."}, "notes": ["A carrier's mass is the harmonic mean over directions.", "The distance to the next band is the least at one k-point, among the states within 0.1 eV of the edge.", "A density-of-states mass gives the effective density of states at 300 K, and can lie under the conductivity mass where a band isn't parabolic.", "Values are capped at 50 mₑ. A heavier mass is only rough, and the interpolation's noise can make it far too light.", "Coordinates of k are in the reciprocal axes of the conventional cell.", "The remaining notes are on the crystal's structure and ground state.", "The gap in r²SCAN is typically 20 to 30% too narrow, by our tests."], "values": {"electron_mass_mₑ": 2.9, "electron_masses_by_direction_mₑ": {"in the ab plane": 2.3, "along c": 6.5}, "electron_density_of_states_mass_mₑ": 2.3, "effective_density_of_conduction_states_at_300_K_per_cm3": 8.7e+19, "conduction_bottom_at": "Γ", "distance_to_the_next_conduction_band_eV": 0.04, "hole_mass_mₑ": 16, "hole_masses_by_direction_mₑ": {"in the ab plane": 11, "along c": "over 50"}, "hole_density_of_states_mass_mₑ": 12, "effective_density_of_valence_states_at_300_K_per_cm3": 9.8e+20, "valence_top_at": "near k = (0.67, −0.33, 0.33)", "distance_to_the_next_valence_band_eV": 0.0}, "structure": {"cell": {"a": 9.631, "c": 10.857}, "sites": [["K", "2d", "1/3", "2/3", 0.0552], ["K", "2d", "1/3", "2/3", 0.6276], ["Ge", "2c", 0, 0, 0.2555], ["S", "6g", 0.0726, 0.3371, 0.8403], ["S", "6g", 0.1645, 0.815, 0.3463], ["O", "6g", 0.0056, 0.336, 0.7008], ["O", "6g", 0.0266, 0.6437, 0.0725], ["O", "6g", 0.0531, 0.1723, 0.8518], ["O", "6g", 0.0532, 0.1757, 0.3595], ["O", "6g", 0.1499, 0.4315, 0.253], ["O", "6g", 0.1845, 0.7656, 0.4652], ["O", "6g", 0.2228, 0.7634, 0.83]], "relaxed_in": "r²SCAN", "starting_structure": "a calculated one from the Materials Project"}, "ground_state": {"method": "r²SCAN", "program": "dft", "energy_above_hull_meV_per_atom": 0, "magnetic_order": "none"}, "notes_on_the_results": {"notes": ["Holes, whose edge lies at a point near k = (0.67, −0.33, 0.33): 11.2 mₑ in the ab plane and 210 along c, with a harmonic mean of 16.4. Their density-of-states mass, with all bands and valleys, is 11.5 mₑ. At the edge's own wavevector, the next band lies 0.10 eV lower. Among the states within 0.1 eV of the edge, that vertical distance falls to zero."]}, "run_times": {"this_property": ["r²SCAN single point with band energies, 5 runs (60 atoms, 12 k-points): from 7 s (bands at 1 k-point) to 3.5 min (bands at 320 k-points) on 16 vCPUs, summing to 8.6 min.", "BoltzTraP2, band interpolation and Boltzmann transport (60 atoms, 14 bands, 72 irreducible k-points): 5 s on 4 vCPUs (AMD EPYC).", "Together these used 2.3 vCPU-hours."]}}